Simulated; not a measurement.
{"property": "capture of carriers at a defect's level", "host": "monoclinic HfO₂", "formula": "HfO2", "space_group": "P2_1/c", "defect": "Ca on a site of Hf next to Ti on a site of Hf", "symbol": "Ca_Hf–Ti_Hf", "level": "(0/-1)", "series": ["Capture at the levels of Ca_Hf–Ti_Hf in monoclinic HfO₂", "Capture at the (0/-1) level of Ca_Hf in monoclinic HfO₂, alone and with a neighbouring defect", "Capture at the (0/-1) level of Ti_Hf in monoclinic HfO₂, alone and with a neighbouring defect"], "method": "Every value is calculated by DFT, and not measured, in our plane-wave PAW DFT code. Each is under its method's name: the screened hybrid HSE06; DD-r²SCAN, which is r²SCAN with a share of 1/ε∞ = 0.22 of unscreened exact exchange; the middle-range hybrid HISS; or plain r²SCAN, whose gap is too narrow. The cell has 144 sites, on r²SCAN's lattice, with one mean-value k-point and smooth cutoffs centred on 510 eV (HSE06 and HISS) and 540 eV (DD-r²SCAN and r²SCAN). Each charge's start came from a search of many sites, shapes and spins in r²SCAN and HSE06, on an earlier build. HSE06 relaxed those starts. To find two states that a downhill path joins, one charge's structure is then given the other charge and relaxed. Each method relaxed both states at those spins, and followed each along the line through the minima, with closed shells kept unpolarised. Lower electronic states were searched for at both minima's structures, and not at the other points. The points take a looser SCF tolerance than the default, which moved a test's energy by under 0.2 meV. Where the carrier leaves its orbital on the defect, the difference of the two curves is extended as a straight line. Levels have Kumagai and Oba's correction (Phys. Rev. B 89, 195205), and count from that method's own band edges. The ions beyond the cell are added, as a second vibration that a point charge displaces, to the relaxation energies, Huang–Rhys factors, light, barriers and cross-sections. Cross-sections follow Alkauskas, Yan and Van de Walle (Phys. Rev. B 90, 075202), on each method's anharmonic curves. All take HSE06's electron–phonon coupling with the bands within 26 meV of the edge, uncorrected for the cell's charge, and a point charge's Sommerfeld factor at HSE06's harmonic mean mass. That analysis is by our own code. There is no spin–orbit coupling, dispersion term, vibrational entropy or narrowing of the gap by vibrations.", "lab_check": {"result": "This kind missed most of the marks that were set before it was compared with measurements. Only its levels passed. The figures are HSE06's, mostly for Si, Ge and GaN, and no gate oxide or silicon nitride was checked.", "levels": "Passed in HSE06 and DD-r²SCAN, and missed in the other two. 55 of 57 were found, and missed by 0.13 eV on average (10% of the gap), and by up to 0.67. DD-r²SCAN's missed by 0.13, HISS's by 0.18 and r²SCAN's by 0.28. Differences within a host missed by 0.14 eV, which is 90% of their mean size, though those over 0.2 eV had the right sign in 93% of pairs. The only three in oxides (Ga₂O₃ and ZnO) were all about 0.4 eV too shallow (34 to 71% of their depth). HSE06's gaps of GaN and AlN are 8% too narrow, and the other hybrids' 5 to 16% too wide. Oxides' gaps may be further off.", "relaxation_energies": "Missed. 20 were too large by 0.17 eV on average (53% of the measured mean), as an offset and not a factor, and the other hybrids' were larger still. In GaN about 0.07 eV of that comes from how the measured ones are defined. Changes within a host were good to 28%, and those over 0.1 eV had the right sign in 96% of pairs. Ten phonon energies were 37% too low, largely as they leave out the ions beyond the cell.", "light": "Missed. All 16 energies were too low, by 0.45 eV on average (17%; DD-r²SCAN's missed by 12% and HISS's by 11%) and by up to 1.3 in ZnO, though changes over 0.2 eV within a host all had the right sign. Ten widths in GaN were within 11% on average, but their order was unreliable.", "cross_sections": "Missed badly. 30 of 44 got a value. The 16 that release under three times their relaxation energy were off by a median factor of 10, and by up to 10⁵. The other 14 were off by a median factor of about 6,000, and by up to 10¹⁰ or more, nearly all too low, as were all 7 at attractive centres.", "barriers": "Missed. The cross-sections' own had a value for only 11, which missed by 0.02 eV on average, or as much as their size. Of the 16 classical barriers on the curves, 8 were under 0.1 eV, and the rest were 0.12 to 2.3 eV. So a high barrier or a small cross-section here doesn't show that the real capture is slow."}, "known_error": "A random sample, of 69 levels of 25 defects, was repeated in HSE06 in a cell about twice as large, at one k-point. In gaps over 2 eV the levels moved by 0.3% of the gap on average, the relaxation energies by 1.5% of their mean and the barriers by 5% of theirs. In narrower gaps those were 1.3%, 7% and 27%, the last mostly in a few cases. Cross-sections typically moved under twofold, but at worst by over 10⁵ (in Ge). By the later, fuller set of those repeats, about one in nine distances between the minima, and one in seven Huang–Rhys factors, moved by 10% or more. Searching 26 crossings in all coordinates changed their barriers by about 20% of their mean, and lowered 5 by over 0.1 eV. In a small cell, VASP's HSE06 repeated 172 sums of the two relaxation energies to 0.3% of their mean in the wider gaps, and to 0.5% in the narrower. In one more it ended in another electronic state, and was 55% higher. A barrier that rests on an extended curve is rough. Searching 61 defects again, with three times the random moves, found a lower state at 7 of their 183 stable charges (4%).", "definitions": "Q is the mass-weighted distance along the straight line from the higher charge's minimum (x = 0) to the lower's (x = 1). A charge's relaxation energy is its energy at the other's structure above its own minimum. Its phonon energy is from the cell's curvature along Q about that minimum, and its Huang–Rhys factor counts the phonons in its relaxation. A barrier on the curves is the least classical energy at which the two states meet, with the carrier at its band's edge. Tunnelling or a crossing off the line can make a real activation energy far lower, and a repulsive centre's field adds to it. Marcus's is (released − λ)²/4λ, for the mean relaxation energy λ, where the two are within twofold. A capture is inverted if it releases more than the final charge's relaxation energy. Light's energies are vertical ones, between the level and that band's edge. They're given where they lie in the gap and both charges keep the carrier on the defect, and don't show that it glows. A width is at half height, for a Gaussian. It takes one vibration along the line for all those in the cell, and so is narrower than they would give wherever soft and stiff ones both take part. A cross-section is for direct capture by many phonons alone, into one final structure, and is the coefficient over √(3kT/m), with the density-of-states mass. It leaves out capture through excited or hydrogen-like states, other vibrations, Auger capture and light, so a real one can be far larger. The carrier is taken to be in its band, though many oxides trap holes by themselves. A host's atom between the sites, with an empty site beside it, has sometimes just swung aside by about 1 Å, with its bonds whole. A small v is a vacancy.", "notes_with_values_in_HSE06_unless_they_name_another_method": ["In this host HSE06 traps a hole with no defect, about 0.11 eV from its band's edge. So a defect binds one only by as much as its level is deeper than that.", "Some of these results are doubtful; see the notes after them."], "band_gap_eV": {"HSE06": 5.72, "DD-r²SCAN": 6.58, "HISS": 6.58, "r²SCAN": 4.59}, "level_above_valence_band_eV": {"HSE06": 1.52, "DD-r²SCAN": 1.78, "HISS": 2.12, "r²SCAN": 0.45}, "distance_between_the_minima_u½Å": {"HSE06": 3.69, "DD-r²SCAN": 3.86, "HISS": 4.03, "r²SCAN": 3.94}, "longest_move_of_an_atom_Å": {"HSE06": 0.52, "DD-r²SCAN": 0.52, "HISS": 0.52, "r²SCAN": 0.55}, "part_of_each_relaxation_energy_from_ions_beyond_the_cell_eV": 0.28, "states": [{"charge": 0, "net_spin_μB": 0, "structure_in_HSE06": "One O lies between the sites, with 1 O at 1.45 Å, 1 Ti at 1.98 Å and 2 Hf at 2.16 to 2.87 Å. One Ca lies on a 7-fold site of Hf, with 6 O at 2.18 to 2.36 Å. One Ti lies 0.46 Å from a 7-fold site of Hf, with 6 O at 1.81 to 2.19 Å. A 3-fold site of O is empty, 1.11 Å from the O, 2.04 Å from the Ca and 2.41 Å from the Ti.", "relaxation_is_a_rough_one_from_an_extended_curve_in": "HSE06, DD-r²SCAN and HISS", "relaxation_energy_eV": {"HSE06": 2.57, "DD-r²SCAN": 2.75, "HISS": 3.47, "r²SCAN": 1.11}, "phonon_energy_meV": {"HSE06": 70, "DD-r²SCAN": 72, "HISS": 78, "r²SCAN": 63}, "Huang_Rhys_factor": {"HSE06": 36.0, "DD-r²SCAN": 38.0, "HISS": 44.0, "r²SCAN": 17.0}}, {"charge": -1, "net_spin_μB": 1, "structure_in_HSE06": "One Ca lies on a 7-fold site of Hf, with 7 O at 2.18 to 2.53 Å. One Ti lies on a 7-fold site of Hf, with 6 O at 1.84 to 2.16 Å. Those two atoms are 3.89 Å apart.", "relaxation_energy_eV": {"HSE06": 3.26, "DD-r²SCAN": 3.37, "HISS": 3.02, "r²SCAN": 3.42}, "phonon_energy_meV": {"HSE06": 36, "DD-r²SCAN": 33, "HISS": 31, "r²SCAN": 31}, "Huang_Rhys_factor": {"HSE06": 85.0, "DD-r²SCAN": 98.0, "HISS": 93.0, "r²SCAN": 110.0}}], "electron_capture": {"reaction": "Ca_Hf–Ti_Hf(0) + e⁻ → Ca_Hf–Ti_Hf(-1)", "centre": "neutral", "energy_released_eV": {"HSE06": 4.2, "DD-r²SCAN": 4.8, "HISS": 4.46, "r²SCAN": 4.13}, "barrier_rests_on_an_extended_curve_in": "HSE06, DD-r²SCAN, HISS and r²SCAN", "barrier_on_the_curves_eV": {"HSE06": 0.01, "DD-r²SCAN": "0.1 to 0.3, by where the extension begins", "HISS": 0.0, "r²SCAN": "0.0 to 0.3, by where the extension begins"}, "Marcus's_barrier_eV": {"HSE06": 0.14, "DD-r²SCAN": 0.25, "HISS": 0.11}, "emitted_light_eV": {"HSE06": 0.94, "DD-r²SCAN": 1.43, "HISS": 1.43, "r²SCAN": 0.71}, "no_cross_section": "No usable electron–phonon coupling was obtained."}, "hole_capture": {"reaction": "Ca_Hf–Ti_Hf(-1) + h⁺ → Ca_Hf–Ti_Hf(0)", "centre": "attractive", "energy_released_eV": {"HSE06": 1.52, "DD-r²SCAN": 1.78, "HISS": 2.12, "r²SCAN": 0.45}, "barrier_rests_on_an_extended_curve_in": "r²SCAN", "barrier_on_the_curves_eV": {"HSE06": 0.23, "DD-r²SCAN": 0.18, "HISS": 0.22, "r²SCAN": 0.44}, "Marcus's_barrier_eV": {"HSE06": 0.17, "DD-r²SCAN": 0.13, "HISS": 0.1}, "absorbed_light_that_frees_the_carrier_eV": {"HSE06": 4.78, "DD-r²SCAN": 5.15, "HISS": 5.14, "r²SCAN": 3.87}, "no_cross_section": "No usable electron–phonon coupling was obtained."}, "agreement_between_methods": {"the_level_lies": {"in the gap's lower half": "HSE06, DD-r²SCAN, HISS and r²SCAN"}, "the_lower_barrier_on_the_curves_is": {"the electron's": "HSE06 and HISS"}, "the_electron's_capture_is": {"inverted": "HSE06, DD-r²SCAN, HISS and r²SCAN"}, "the_hole's_capture_is": {"not inverted": "HSE06, DD-r²SCAN, HISS and r²SCAN"}, "range_of_λ_among_the_hybrids_as_percent_of_its_mean": 11}, "atoms_in_HSE06": {"orbital_that_takes_the_carrier": "By Löwdin's projections at x = 0.4 and one k-point, which can make like atoms differ, it has 43% on O2 (mostly p) and 40% on O1 (mostly p), and 1% on the half of the atoms that is furthest from the defect.", "bonds_and_near_distances_that_change_most_Å_from_0_to_-1": ["O1–O2 1.449 → 2.159", "O1–Ca1 3.132 → 2.528", "O1–Hf2 2.865 → 3.157", "O4–Ti1 1.879 → 2.041", "Hf3–O2 2.264 → 2.143", "O1–Ti1 1.976 → 1.860"], "columns": "atom | place at x = 0, in Å from the defect's middle | move to x = 1, in Å | moments at x = 0 and 1, in μB | Bader charges likewise", "nearest_atoms": ["O1 | 0.90 -0.07 0.54 | -0.48 0.12 -0.18 | 0.00 0.38 | -0.71 -1.07", "Ca1 | -1.85 1.32 -0.03 | 0.09 -0.05 0.01 | 0.00 0.01 | 1.60 1.60", "Ti1 | 1.06 -1.54 -0.77 | -0.06 0.15 0.11 | 0.00 -0.01 | 2.41 2.43", "O2 | 2.17 -0.03 1.25 | 0.18 0.02 0.10 | 0.00 0.53 | -0.76 -1.03", "O3 | -0.59 -2.28 -0.72 | -0.01 -0.01 -0.02 | 0.00 0.01 | -1.26 -1.27", "O4 | 2.12 -2.79 -1.69 | 0.00 0.02 0.03 | 0.00 0.00 | -1.35 -1.39", "O5 | 0.29 -0.55 -2.23 | 0.03 -0.05 -0.08 | 0.00 0.01 | -1.32 -1.32", "O6 | 1.76 -2.59 0.87 | -0.03 0.03 0.02 | 0.00 0.01 | -1.39 -1.39", "Hf1 | 0.59 1.06 2.36 | 0.04 -0.09 -0.09 | 0.00 0.00 | 2.74 2.75", "O7 | -0.59 2.92 -0.79 | -0.02 0.04 0.01 | 0.00 0.00 | -1.35 -1.35", "O8 | 2.63 -0.17 -1.43 | -0.03 0.01 0.03 | 0.00 0.00 | -1.40 -1.40", "O9 | -2.54 -0.21 -1.52 | 0.00 0.00 -0.01 | 0.00 0.00 | -1.40 -1.41", "O10 | -1.05 2.03 1.96 | 0.03 0.00 0.02 | 0.00 0.00 | -1.35 -1.35", "O11 | -3.49 2.55 1.05 | 0.02 -0.02 -0.01 | 0.00 0.00 | -1.40 -1.41", "Hf2 | 3.28 1.40 -0.07 | -0.02 -0.03 0.02 | 0.00 0.00 | 2.77 2.77", "Hf3 | 2.84 -1.70 2.62 | 0.00 0.03 -0.01 | 0.00 0.01 | 2.76 2.76"]}, "curves_in_HSE06": {"columns": "x | Q in u½Å | the cell's energy in eV above its own minimum, of Ca_Hf–Ti_Hf(0) | of Ca_Hf–Ti_Hf(-1). Brackets mark a point that the curve leaves out, as one charge's electrons are changing their state there or before it, and a dash one that wasn't obtained.", "points": ["-0.44 | -1.63 | 2.662 | (6.074)", "-0.35 | -1.29 | 1.449 | (4.785)", "-0.25 | -0.91 | 0.634 | (3.886)", "-0.16 | -0.60 | 0.244 | (3.421)", "0.00 | 0.00 | 0.000 | (2.978)", "0.20 | 0.74 | 0.238 | 2.179", "0.40 | 1.48 | 0.759 | 1.093", "0.60 | 2.21 | 1.340 | 0.425", "0.80 | 2.95 | 1.810 | 0.094", "1.00 | 3.69 | (2.084) | 0.000", "1.24 | 4.57 | (2.219) | 0.109", "1.57 | 5.78 | – | 0.585", "1.88 | 6.93 | – | 1.439", "2.20 | 8.11 | – | 2.915"]}, "repeats": {"HSE06_in_96_sites_at_one_k_point": {"note": "A relaxation energy is a rough one, from an extended curve.", "level_above_valence_band_eV": 1.54, "distance_u½Å": 3.64, "relaxation_energies_eV": [2.53, 3.24], "barriers_eV": {"electron": 0.01, "hole": 0.21}}, "HSE06_in_288_sites_at_one_k_point": {"note": "A relaxation energy is a rough one, from an extended curve.", "level_above_valence_band_eV": 1.52, "distance_u½Å": 3.8, "relaxation_energies_eV": [2.54, 3.25], "barriers_eV": {"electron": 0.01, "hole": 0.23}}}, "host_crystal": {"primitive_cell_Å": ["5.1136 0.0000 -0.0068", "0.0000 5.1816 0.0000", "-0.8647 0.0000 5.2237"], "supercell_matrix": [[-1, 2, -1], [1, 2, 1], [2, -1, -1]], "nearest_image_Å": 12.4, "means_over_directions_in_r²SCAN": {"optical_permittivity": 4.55, "static_permittivity": 17.6, "mean_longitudinal_optical_phonon_meV": 83}, "masses_of_one_band_and_valley_in_HSE06": {"electron": {"density_of_states": 1.6, "harmonic_mean": 1.3}, "hole": {"density_of_states": 3.1, "harmonic_mean": 2.7}}}, "notes_on_the_results": {"notes_with_values_in_HSE06_unless_they_name_another_method": ["At the other charge's structure Ca_Hf–Ti_Hf(0) has a lower electronic state than the one whose values are given: by 0.44 eV in r²SCAN (net spin 2 μB).", "Ca_Hf–Ti_Hf(-1) is never the lowest charge (a negative U), by at least 0.23 eV: 0 and -2 are equal at 1.29 eV from the valence band's edge.", "When the lowest Ca_Hf–Ti_Hf(0) was given an electron, it relaxed to a state 2.16 eV above the lowest Ca_Hf–Ti_Hf(-1).", "In HSE06, DD-r²SCAN, HISS and r²SCAN the carrier changes its orbital on the defect between the minima. The curves keep to one orbital, so barriers beyond that change are less sure."]}, "run_times": ["HSE06 relaxation and search for lower electronic states in our DFT code, 4 runs (144 atoms): 35 to 49 s each on one H100.", "HSE06 in our DFT code: both charges' relaxations, the points of both curves, and the searches for lower electronic states, 3 runs (96 to 288 atoms): 199 to 1,344 s each on one H100.", "HSE06 relaxation of the perfect supercell, and band edges in the primitive cell, in our DFT code, 3 runs (96 to 288 atoms): 12 to 42 s each on one H200.", "HSE06 electron–phonon couplings with the band edges in our DFT code, 2 runs (144 to 288 atoms): 67 to 296 s each on one H100.", "DD-r²SCAN in our DFT code: both charges' relaxations, the points of both curves, and the searches for lower electronic states (144 atoms): 439 s on one H100.", "DD-r²SCAN relaxation of the perfect supercell, and band edges in the primitive cell, in our DFT code (144 atoms): 17 s on one H200.", "HISS in our DFT code: both charges' relaxations, the points of both curves, and the searches for lower electronic states (144 atoms): 565 s on one H100.", "HISS relaxation of the perfect supercell, and band edges in the primitive cell, in our DFT code (144 atoms): 49 s on one H200.", "r²SCAN in our DFT code: both charges' relaxations, the points of both curves, and the searches for lower electronic states (144 atoms): 1,298 s on 32 vCPUs (Intel Xeon 6975P-C).", "r²SCAN relaxation of the perfect supercell, and band edges in the primitive cell, in our DFT code (144 atoms): 20 s on 32 vCPUs (AMD EPYC).", "two points in the RPA on HSE06's orbitals in our DFT code, in the small cell, 2 runs (96 atoms): 724 to 2,002 s each on one H100."]}